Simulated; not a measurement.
{"material": "amorphous SiO₂/largely crystalline HfO₂ with an oxide layer of 75% Ga and 25% Nd", "family": "dipole layers between amorphous silica and largely crystalline hafnia", "design": {"dopant": "Ga", "codopant": "Nd", "share": 25}, "added_cations_1e14_per_cm2": {"Ga": 5.44, "Nd": 1.81}, "method": "Learned potentials made this structure. NEP89 quenched the two films, and PET-MAD relaxed them, and then, with every mass set to 25 u, melted the middle of the stack at 5000 K, held it at 3200 K for 4.5 ps, cooled it to 1400 K in 9 ps and then to 100 K, and relaxed it. r²SCAN in our DFT code at 500 eV (PAW, Γ point, dipole correction) then relaxed it for up to 12 steps, towards 0.12 eV/Å. Atoms tagged 0 stayed where the potentials put them, and those tagged 2 moved as one body. The undoped stacks' and crystalline oxides' values were calculated beforehand in our DFT code, with the same PAW files. A threshold shift is the vacuum step of a blank, which is the same stack with a layer of HfO₂, less this stack's. The learned potential is poor for open 4f shells, so it melted La in place of Nd, and only the DFT relaxation tells the two apart. There Nd is trivalent, with its 4f electrons held in the core, so their levels are left out of the gap.", "check_against_measurements": "This method missed its check: for six elements, differences between mean shifts were 0.32 V off, where 0.25 was allowed and predicting no change gives 0.44. That supports a large change's direction, and not its size. The other quantities are unchecked. No measured shift was compared for Ga. No measured shift was compared for Nd.", "limits": "There is no silicon channel, gate metal or fixed charge, and the layer was put at the interface by hand. The potentials have no explicit long-range electrostatics. PET-MAD's energies favour large dipoles more than r²SCAN's do, so it probably exaggerates differences between layers. The slab's free faces can set its gap. The melt's height is fixed by an assumed volume for each oxide, which the added thickness mostly repeats.", "note": "This is one small glass. Its step scatters from glass to glass by 0.6 to 1.2 V, depending on the layer, so only the mean of many is a prediction. A state's shares are as our DFT code divides it among the atoms, and another division would give other shares.", "caution": "Some of these results are doubtful; see the notes after them.", "zero_of_the_shifts": "The blank only adds HfO₂ to HfO₂, which should shift nothing, yet its vacuum step lies 0.26 ± 0.05 V from that of the stack with no layer, for an unknown cause. So the zero of these shifts is unsure by about that much, and those from the blank were mostly more negative than the measured ones. This layer's mean shift is negative from the blank and positive from the stack with no layer, so the calculation doesn't show which way it moves a threshold.", "threshold_shift_of_all_cells_V": {"mean": -0.177, "standard_error": 0.075, "cells": 128, "mean_from_the_stack_with_no_layer": 0.088}, "r2SCAN": {"vacuum_step_hafnia_less_silica_eV": -0.995, "slab_gap_eV": 4.209, "highest_filled_state_shares": {"O": 0.95, "Si": 0.0, "Hf": 0.05, "Ga": 0.0, "Nd": 0.0}, "lowest_empty_state_shares": {"O": 0.55, "Si": 0.03, "Hf": 0.21, "Ga": 0.13, "Nd": 0.09}, "threshold_shift_V": -0.627, "largest_force_left_eV_per_angstrom": 0.205, "dopants": {"Ga": {"effective_coordination_number": 4.21, "oxygen_bond_angstrom": 1.881, "share_of_its_oxygens_on_Si": 0.43, "share_of_its_oxygens_on_Hf": 0.57}, "Nd": {"effective_coordination_number": 5.4, "oxygen_bond_angstrom": 2.459, "share_of_its_oxygens_on_Si": 0.38, "share_of_its_oxygens_on_Hf": 0.69}}, "Si_O_Si_bridges": 39, "oxygens_on_one_Si": 18, "O_O_bonds": 0}, "structure_from_the_learned_potentials": {"cell_angstrom": [10.5, 10.5, 29.0], "elements": "O Si O Si O O O Si Si Si Si O O O O O O O Si O O O O O O O O Si Si O O O Si Si Si Si O O O O O Si O Si Si O O Si O O O Si Si Si O O Si O O O O O O O O O O Si Si O O Si O O O O Hf O Hf O Hf O O O O O O O Hf O O O O Hf O Hf Hf Hf Hf Hf O O O O O O O O Hf Hf O O O O O O O O Hf Hf O O Hf O Hf O O Hf O Hf O Hf O O Hf O Hf O Hf Hf O Hf O O O Ga Ga O O O Nd Ga O Ga O Ga Ga O Nd O O O O O", "tags": "11100011011101111000110011011101001011001111000111100000000100000100000112211211111112122112122122112222121111211122211212222222211211212212112211111111111111111111", "positions_angstrom": [[8.61, 7.13, 12.01], [4.062, 10.154, 16.354], [6.807, 2.316, 10.464], [8.991, 2.382, 6.596], [5.299, 9.043, 7.495], [9.316, 6.219, 5.51], [4.186, 0.415, 14.918], [9.717, 1.321, 11.35], [4.609, 7.704, 8.078], [1.7, 3.004, 11.222], [6.135, 2.526, 11.944], [1.946, 9.784, 10.114], [9.418, 9.768, 7.857], [1.223, 8.494, 12.456], [6.912, 5.621, 9.893], [1.863, 3.394, 12.802], [4.246, 5.276, 9.798], [3.86, 3.095, 8.383], [1.38, 1.75, 6.955], [6.755, 5.609, 5.502], [4.381, 8.557, 16.291], [4.963, 7.65, 9.664], [10.026, 8.776, 5.508], [5.055, 3.831, 6.243], [5.204, 3.838, 11.877], [8.899, 0.905, 10.025], [8.08, 2.36, 7.949], [5.454, 6.217, 10.327], [9.492, 5.829, 11.654], [0.344, 5.806, 12.544], [10.437, 7.407, 7.707], [5.523, 1.234, 12.677], [5.292, 5.45, 6.176], [2.692, 6.386, 6.527], [2.56, 0.7, 9.619], [8.342, 5.941, 9.135], [5.519, 6.514, 11.962], [9.632, 5.594, 10.045], [0.071, 2.704, 6.868], [8.96, 0.892, 5.891], [2.037, 4.094, 10.074], [0.8, 9.276, 11.119], [0.12, 2.623, 11.048], [8.317, 8.696, 15.121], [9.948, 10.167, 6.359], [8.339, 5.241, 7.695], [8.464, 3.611, 5.676], [7.582, 1.496, 9.266], [8.786, 1.391, 12.635], [9.116, 10.115, 14.877], [2.41, 10.258, 16.498], [4.161, 2.634, 6.861], [5.199, 0.071, 8.01], [8.218, 5.172, 6.076], [0.951, 0.298, 6.356], [2.693, 2.35, 6.189], [10.4, 7.28, 6.076], [2.547, 5.174, 7.62], [3.906, 0.121, 8.988], [10.25, 8.55, 10.161], [8.208, 7.57, 8.976], [5.4, 6.366, 7.543], [3.919, 6.022, 5.492], [6.625, 0.3, 8.717], [1.715, 1.569, 8.518], [2.624, 1.673, 10.928], [4.995, 1.237, 6.884], [9.597, 8.398, 8.707], [3.162, 4.442, 8.947], [3.12, 7.67, 7.421], [1.366, 6.71, 5.675], [7.984, 4.287, 13.555], [1.786, 6.865, 17.389], [1.801, 9.715, 23.503], [1.802, 6.217, 23.508], [6.97, 4.248, 18.885], [4.238, 0.624, 19.392], [1.8, 2.714, 23.504], [3.225, 7.014, 15.844], [0.158, 5.993, 19.891], [1.311, 9.759, 18.214], [2.428, 1.177, 18.847], [3.09, 9.183, 19.049], [0.3, 4.524, 17.735], [2.822, 3.848, 18.795], [4.206, 4.467, 21.494], [7.737, 8.532, 16.612], [9.456, 4.473, 21.493], [2.952, 7.966, 23.079], [3.464, 6.261, 19.65], [0.103, 9.938, 19.838], [9.46, 7.965, 21.494], [5.509, 9.525, 19.861], [2.949, 0.965, 23.076], [6.727, 0.968, 21.691], [8.742, 1.549, 14.574], [0.366, 9.715, 21.974], [5.617, 6.217, 21.978], [1.81, 5.589, 18.925], [0.863, 3.793, 14.467], [9.453, 0.972, 21.491], [1.481, 4.467, 21.689], [9.493, 9.719, 23.442], [9.491, 2.72, 23.444], [5.418, 2.328, 19.667], [9.494, 6.217, 23.45], [8.709, 2.739, 18.152], [9.161, 3.816, 14.592], [1.378, 2.666, 17.959], [9.116, 4.546, 19.108], [6.731, 4.468, 21.688], [4.936, 0.462, 17.474], [0.189, 0.972, 17.687], [5.841, 6.648, 19.5], [4.203, 0.966, 21.494], [7.054, 6.216, 23.507], [4.244, 9.718, 23.452], [0.256, 1.828, 14.751], [10.288, 6.742, 16.734], [8.198, 0.967, 23.076], [1.821, 8.148, 14.865], [4.244, 6.214, 23.447], [8.203, 7.966, 23.078], [1.486, 7.966, 21.688], [2.949, 4.464, 23.078], [7.05, 2.719, 23.505], [6.734, 7.965, 21.69], [5.613, 2.718, 21.978], [7.052, 9.716, 23.504], [9.467, 1.089, 19.324], [9.529, 7.516, 14.918], [5.614, 9.716, 21.979], [0.144, 2.804, 19.778], [4.138, 5.57, 17.092], [0.364, 2.717, 21.975], [0.89, 5.703, 15.152], [8.201, 4.467, 23.077], [1.478, 0.966, 21.687], [6.745, 2.226, 17.941], [0.366, 6.218, 21.978], [7.68, 0.463, 18.75], [4.935, 4.731, 18.907], [4.208, 7.972, 21.497], [4.24, 2.716, 23.446], [8.638, 4.527, 12.12], [5.012, 4.903, 13.351], [0.648, 7.157, 13.767], [5.126, 3.296, 17.328], [4.722, 3.389, 14.555], [3.85, 5.882, 14.363], [7.698, 8.34, 18.788], [3.954, 3.971, 16.092], [10.372, 8.538, 17.527], [4.341, 7.916, 19.624], [7.108, 2.942, 13.331], [5.481, 1.678, 14.489], [7.03, 7.12, 12.901], [0.256, 0.149, 11.814], [1.628, 10.399, 14.229], [2.171, 3.288, 16.036], [8.787, 6.189, 17.961], [6.99, 1.693, 15.736], [7.135, 8.493, 14.034], [6.909, 5.458, 13.937]]}, "structure_after_r2SCAN": {"cell_angstrom": [10.5, 10.5, 29.0], "elements": "O Si O Si O O O Si Si Si Si O O O O O O O Si O O O O O O O O Si Si O O O Si Si Si Si O O O O O Si O Si Si O O Si O O O Si Si Si O O Si O O O O O O O O O O Si Si O O Si O O O O Hf O Hf O Hf O O O O O O O Hf O O O O Hf O Hf Hf Hf Hf Hf O O O O O O O O Hf Hf O O O O O O O O Hf Hf O O Hf O Hf O O Hf O Hf O Hf O O Hf O Hf O Hf Hf O Hf O O O Ga Ga O O O Nd Ga O Ga O Ga Ga O Nd O O O O O", "tags": "11100011011101111000110011011101001011001111000111100000000100000100000112211211111112122112122122112222121111211122211212222222211211212212112211111111111111111111", "positions_angstrom": [[8.576, 7.044, 11.941], [4.01, 9.938, 16.078], [6.863, 2.344, 10.387], [8.991, 2.382, 6.596], [5.299, 9.043, 7.495], [9.316, 6.219, 5.51], [4.105, 0.208, 14.631], [9.714, 1.275, 11.325], [4.609, 7.704, 8.078], [1.676, 2.98, 11.197], [6.125, 2.483, 11.827], [1.93, 9.765, 10.04], [9.418, 9.768, 7.857], [1.246, 8.468, 12.386], [6.906, 5.616, 9.876], [1.82, 3.361, 12.775], [4.229, 5.292, 9.769], [3.86, 3.095, 8.383], [1.38, 1.75, 6.955], [6.755, 5.609, 5.502], [4.257, 8.334, 16.008], [4.966, 7.654, 9.658], [10.026, 8.776, 5.508], [5.055, 3.831, 6.243], [5.166, 3.77, 11.736], [8.918, 0.854, 9.989], [8.08, 2.36, 7.949], [5.445, 6.208, 10.293], [9.484, 5.762, 11.603], [0.356, 5.79, 12.44], [10.437, 7.407, 7.707], [5.522, 1.14, 12.465], [5.292, 5.45, 6.176], [2.692, 6.386, 6.527], [2.556, 0.692, 9.604], [8.342, 5.941, 9.135], [5.472, 6.451, 11.918], [9.637, 5.543, 9.998], [0.071, 2.704, 6.868], [8.96, 0.892, 5.891], [2.03, 4.077, 10.062], [0.813, 9.259, 11.07], [0.099, 2.59, 11.019], [8.178, 8.549, 15.017], [9.948, 10.167, 6.359], [8.339, 5.241, 7.695], [8.464, 3.611, 5.676], [7.611, 1.472, 9.239], [8.764, 1.282, 12.597], [8.983, 9.971, 14.865], [2.383, 10.118, 16.297], [4.161, 2.634, 6.861], [5.199, 0.071, 8.01], [8.218, 5.172, 6.076], [0.951, 0.298, 6.356], [2.693, 2.35, 6.189], [10.4, 7.28, 6.076], [2.547, 5.174, 7.62], [3.906, 0.121, 8.988], [10.231, 8.533, 10.162], [8.208, 7.57, 8.976], [5.4, 6.366, 7.543], [3.919, 6.022, 5.492], [6.625, 0.3, 8.717], [1.715, 1.569, 8.518], [2.609, 1.649, 10.921], [4.995, 1.237, 6.884], [9.597, 8.398, 8.707], [3.162, 4.442, 8.947], [3.12, 7.67, 7.421], [1.366, 6.71, 5.675], [7.963, 4.188, 13.488], [1.598, 6.969, 17.284], [1.785, 9.334, 23.174], [1.786, 5.836, 23.178], [7.062, 3.763, 18.755], [4.191, 0.241, 19.096], [1.783, 2.334, 23.174], [3.013, 6.831, 15.62], [0.187, 5.592, 19.534], [1.25, 9.273, 17.907], [2.385, 0.806, 18.639], [3.085, 8.843, 18.765], [0.299, 4.185, 17.36], [2.772, 3.469, 18.553], [4.19, 4.086, 21.164], [7.497, 8.25, 16.431], [9.439, 4.092, 21.163], [2.936, 7.585, 22.75], [3.354, 5.87, 19.485], [0.134, 9.584, 19.543], [9.443, 7.584, 21.165], [5.501, 9.104, 19.51], [2.932, 0.585, 22.747], [6.711, 0.587, 21.361], [8.712, 1.397, 14.535], [0.35, 9.334, 21.644], [5.6, 5.836, 21.649], [1.826, 5.292, 18.477], [0.816, 3.662, 14.448], [9.436, 0.591, 21.162], [1.465, 4.086, 21.36], [9.476, 9.338, 23.112], [9.474, 2.339, 23.114], [5.276, 2.071, 19.388], [9.478, 5.836, 23.12], [8.745, 2.357, 17.658], [9.117, 3.714, 14.547], [1.372, 2.256, 17.696], [9.123, 4.138, 18.787], [6.715, 4.088, 21.358], [4.897, 0.258, 17.174], [0.188, 0.546, 17.388], [5.753, 6.176, 19.268], [4.186, 0.586, 21.164], [7.037, 5.836, 23.177], [4.227, 9.337, 23.122], [0.225, 1.673, 14.638], [10.113, 6.546, 16.58], [8.182, 0.587, 22.746], [1.632, 8.117, 14.792], [4.227, 5.834, 23.118], [8.186, 7.585, 22.748], [1.47, 7.586, 21.358], [2.932, 4.084, 22.748], [7.034, 2.338, 23.175], [6.717, 7.585, 21.36], [5.596, 2.337, 21.648], [7.036, 9.335, 23.175], [9.449, 0.702, 18.978], [9.39, 7.353, 14.776], [5.598, 9.335, 21.649], [0.07, 2.428, 19.429], [3.626, 5.328, 16.923], [0.347, 2.336, 21.645], [0.942, 5.623, 15.06], [8.184, 4.087, 22.748], [1.461, 0.585, 21.358], [6.738, 1.954, 17.676], [0.349, 5.837, 21.648], [7.604, 0.189, 18.526], [4.825, 4.249, 18.86], [4.192, 7.592, 21.167], [4.224, 2.336, 23.116], [8.67, 4.445, 12.08], [4.977, 4.786, 13.23], [0.548, 7.133, 13.652], [5.18, 3.248, 17.104], [4.679, 3.228, 14.378], [3.784, 5.739, 14.193], [7.626, 7.968, 18.588], [3.893, 3.785, 15.912], [9.988, 8.289, 17.42], [4.278, 7.507, 19.314], [7.073, 2.872, 13.203], [5.406, 1.506, 14.274], [6.992, 7.018, 12.817], [0.288, 0.13, 11.783], [1.646, 10.332, 14.081], [2.187, 2.971, 15.818], [8.669, 5.845, 17.756], [6.875, 1.504, 15.526], [7.059, 8.454, 13.856], [6.879, 5.358, 13.85]]}, "notes_on_the_results": {"known_limit": "Where our DFT code holds a lanthanide's 4f shell in the core, it uses pslibrary's PAW files with an added f projector. That projector was set by agreement with VASP, so a repeat in VASP isn't wholly independent. "}, "run_times": ["melt and quench of 2 cells with the learned potential PET-MAD, 64 runs (164 atoms): 2,640 to 5,559 s each on 4 vCPUs (AMD EPYC, Intel Xeon).", "r²SCAN relaxation in our DFT code, 128 runs (164 atoms): 117 to 1,167 s each on 16 vCPUs (AMD EPYC, Intel Xeon).", "HSE06 single point in our DFT code, 4 runs (164 atoms): 481 to 775 s each on 16 vCPUs (AMD EPYC, Intel Xeon)."]}